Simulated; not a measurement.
{"formula": "Bi2Cu2ScO4Te2", "space_group": "I4/mmm", "property": "Bader charges", "method": {"name": "r²SCAN+rVV10, with Bader's analysis of the density", "program": "our DFT code", "known_error": "In our tests on over 100 crystals, our DFT code's and VASP's mean charges of an element differed by 0.01 e in the median, and by about 0.3 e at most, in perchlorates, where our DFT code's match a calculation with all the electrons."}, "notes": ["A Bader charge is not an oxidation state: in a salt it's usually smaller, and in an alloy it also counts how the atoms share the space.", "Our own script averages the atoms' charges, and gives any maximum of the density on a bond between two like atoms of a non-metal or metalloid to those atoms.", "Electrons between the atoms, as in an electride, count as an atom's unless the density has a maximum there.", "The values leave out spin–orbit coupling."], "values": {"mean_charges_e": {"Bi": 1.76, "Cu": 0.21, "Sc": 2.17, "O": -1.29, "Te": -0.47}, "mean_basin_volumes_Å3": {"Bi": 20.2, "Cu": 13.3, "Sc": 8.8, "O": 13.0, "Te": 31.3}}, "structure": {"cell": {"a": 3.806, "c": 26.287}, "sites": [["Bi", "4e", 0, 0, 0.4088], ["Cu", "4d", 0, 0.5, 0.25], ["Sc", "2a", 0, 0, 0], ["O", "8g", 0, 0.5, 0.0482], ["Te", "4e", 0, 0, 0.1833]], "relaxed_in": "r²SCAN+rVV10", "starting_structure": "a calculated one from the Alexandria database"}, "ground_state": {"method": "r²SCAN+rVV10", "program": "our DFT code", "energy_above_hull_meV_per_atom": 25, "magnetic_order": "none"}, "notes_on_the_results": {"notes": ["The remaining notes are on the crystal's structure and ground state.", "The ground state's Fermi level lies about 0.6 eV below a gap of about 0.4 eV, with 1 hole between them for every 11 atoms."]}, "run_times": {"this_property": ["Our DFT code, r²SCAN+rVV10 single point with Bader charges (11 atoms, 484 k-points): 36 s on 4 vCPUs (AMD EPYC)."]}}